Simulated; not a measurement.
{"formula": "Li2BaSe2", "space_group": "I4/mmm", "property": "spin–orbit splittings at the band edges", "method": {"name": "r²SCAN with spin–orbit coupling", "program": "dft", "known_error": "In our tests on 11 semiconductors with no atom heavier than tellurium, r²SCAN's split-off energies were typically 5% under the measured ones (in Carrier and Wei, arXiv:cond-mat/0403409), while its gaps are usually too narrow, and its spin splittings have had only one test against measurement (Sakano et al., arXiv:1205.3005)."}, "notes": ["The bands, and so the gap, were made self-consistent with spin–orbit coupling, with no atom moved.", "The crystal has an inversion, which with time reversal keeps every level twofold, so no band's spins are split.", "The remaining notes are on the crystal's structure and ground state.", "The gap in r²SCAN is typically 20 to 30% too narrow, by our tests."], "caution": "Some of these results are doubtful; see the notes after them.", "structure": {"cell": {"a": 4.133, "c": 13.531}, "sites": [["Li", "4d", 0, 0.5, 0.25], ["Ba", "2a", 0, 0, 0], ["Se", "4e", 0, 0, 0.3622]], "relaxed_in": "r²SCAN", "starting_structure": "a calculated one from the Alexandria database"}, "values": {"r²SCAN_gap_without_the_coupling_eV": 2.12, "r²SCAN_gap_with_the_coupling_eV": 2.06, "valence_top_at": "Γ", "conduction_bottom_at": "Γ", "valence_spin_splitting_meV": 0, "valence_spin_splitting_coefficient_α_eV_Å": 0, "conduction_spin_splitting_meV": 0, "conduction_spin_splitting_coefficient_α_eV_Å": 0}, "ground_state": {"method": "r²SCAN", "program": "dft", "energy_above_hull_meV_per_atom": 31, "magnetic_order": "none"}, "notes_on_the_results": {"notes": ["Without the coupling, the valence edge at Γ has three levels within 340 meV. With it, the second pair of levels there lies 271 meV lower than the first, and the third 623 meV lower. The closest fit to one threefold level has a split-off energy of 421 meV. That doesn't count as a value, since levels so far apart may be unrelated, and fit by chance.", "Without the coupling, the conduction edge isn't a threefold level that lies clear of the other bands, so it gets no split-off energy."]}, "run_times": {"this_property": ["r²SCAN+SOC single point with band energies (5 atoms, 72 k-points, with a search for the band edges over many further k-points): 6 s on 16 vCPUs (Intel Xeon)."]}}